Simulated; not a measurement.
{"formula": "SrCaTe2", "space_group": "R-3m", "property": "phonon spectrum", "method": {"name": "harmonic phonons by finite displacements in r²SCAN+rVV10", "program": "The DFT code for the forces and phonopy 4.13 for the interpolation, with our own scripts for the force constants and sums", "known_error": "In our tests of r²SCAN on insulators without moments, the highest optical frequency at Γ, without any longitudinal shift, was typically 1.3% from the measured one (91 crystals) and the entropy at 298 K 1.2% (62), with nine in ten within about 6 and 4%, but one soft polar mode was 30% too low."}, "notes": ["The force constants are from frozen waves at 8 distinct wavevectors, on a superlattice that is at least 18 Å across.", "The LO–TO splitting is from Born charges and ε∞ found by perturbation theory with r²SCAN.", "The optical frequencies at Γ are without the shift of the longitudinal modes.", "The sums over the modes are given whether or not the crystal survives to each temperature, and leave out anharmonicity and thermal expansion.", "An instability between the calculated wavevectors could be missed, as could a weak one to a uniform strain.", "The Debye temperature is that of a Debye spectrum with the same mean frequency, and can lie far from the usual one, which rests on the sound waves.", "The dispersion's lines are in the reciprocal axes of the conventional cell, and run from Γ up to the wave that doubles the primitive cell. A point with * is interpolated, which is least sure for the lowest branches, and can make a real mode imaginary. At ζ = 0 the longitudinal modes have their shift for that direction.", "Wavevectors q are in the reciprocal axes of the conventional cell.", "The values leave out spin–orbit coupling.", "The remaining notes are on the crystal's structure and ground state.", "The gap in r²SCAN+rVV10 is typically 20 to 30% too narrow, by our tests.", "With spin–orbit coupling a gap in r²SCAN+rVV10 is usually too narrow, so it needn't be nearer the real one than the gap without."], "values": {"has_imaginary_modes": false, "highest_frequency_cm-1": 217, "optical_frequencies_at_gamma_cm-1": [89, 89, 109, 109, 113, 132, 153, 153, 198], "highest_longitudinal_frequency_at_gamma_cm-1": 217, "frequencies_at_zone_boundary_cm-1": {"q = (0, 0, 3/2)": [53, 53, 59, 59, 74, 79, 118, 118, 153, 153, 168, 216], "q = (0, 1/2, 1)": [54, 54, 78, 89, 89, 112, 113, 115, 138, 154, 157, 197], "q = (1/2, 0, 1/2)": [64, 75, 77, 85, 88, 96, 120, 128, 140, 152, 154, 185]}, "dispersion_cm-1": {"(ζ, 0, 0)": {"ζ = 0": [0, 0, 0, 89, 89, 109, 113, 114, 132, 153, 198, 202], "ζ = 3/8*": [61, 72, 74, 75, 88, 100, 120, 121, 141, 152, 160, 193], "ζ = 3/4": [41, 41, 60, 89, 98, 106, 111, 131, 133, 153, 171, 180], "ζ = 9/8*": [35, 51, 64, 65, 75, 100, 118, 118, 146, 152, 174, 205], "ζ = 3/2": [54, 54, 78, 89, 89, 112, 113, 115, 138, 154, 157, 197]}, "(ζ, ζ, 0)": {"ζ = 0": [0, 0, 0, 89, 89, 109, 113, 114, 132, 153, 198, 202], "ζ = 1/6*": [44, 66, 74, 78, 84, 99, 118, 123, 137, 154, 171, 191], "ζ = 1/4": [60, 69, 71, 89, 98, 106, 114, 124, 137, 156, 162, 179], "ζ = 1/3*": [70, 74, 75, 85, 99, 101, 119, 127, 132, 154, 169, 169], "ζ = 1/2": [54, 54, 78, 89, 89, 112, 113, 115, 138, 154, 157, 197]}, "(0, 0, ζ)": {"ζ = 0": [0, 0, 0, 89, 89, 109, 109, 113, 153, 153, 165, 217], "ζ = 3/8*": [15, 15, 21, 86, 86, 110, 111, 111, 153, 153, 166, 217], "ζ = 3/4*": [30, 30, 41, 78, 78, 102, 115, 115, 153, 153, 167, 217], "ζ = 9/8*": [43, 43, 60, 68, 68, 91, 117, 117, 153, 153, 167, 217], "ζ = 3/2": [53, 53, 59, 59, 74, 79, 118, 118, 153, 153, 168, 216]}}, "density_of_states": {"bin_width_cm-1": 20, "percent_of_modes": [0, 2, 9, 17, 17, 14, 17, 11, 7, 6, 1]}, "mean_frequency_cm-1": 112, "mean_frequency_by_element_cm-1": {"Sr": 109, "Ca": 155, "Te": 92}, "debye_temperature_of_the_mean_frequency_K": 215, "widest_gap_cm-1": 0, "zero_point_energy_meV_per_atom": 20.8, "vibrational_free_energy_meV_per_atom": {"50 K": 20, "100 K": 13, "200 K": -14, "298 K": -53, "600 K": -216, "1000 K": -492}, "vibrational_entropy_J_per_K_mol_atoms": {"50 K": 6.6, "100 K": 17.8, "200 K": 33.1, "298 K": 42.6, "600 K": 59.8, "1000 K": 72.5}, "isochoric_heat_capacity_J_per_K_mol_atoms": {"50 K": 11.9, "100 K": 19.9, "200 K": 23.5, "298 K": 24.3, "600 K": 24.8, "1000 K": 24.9}, "isochoric_specific_heat_at_298_K_J_per_g_K": 0.254, "mean_on_site_force_constant_N_per_m": {"Sr": 67, "Ca": 60, "Te": 71}, "rms_displacement_along_one_axis_at_298_K_Å": {"Sr": 0.107, "Ca": 0.111, "Te": 0.102}, "rms_displacement_along_one_axis_at_0_K_Å": {"Sr": 0.045, "Ca": 0.055, "Te": 0.041}, "rms_displacement_by_axis_at_298_K_Å": {"Sr": {"c": 0.108, "perpendicular to c": 0.106}, "Ca": {"c": 0.11, "perpendicular to c": 0.112}, "Te": {"c": 0.102, "perpendicular to c": 0.102}}}, "structure": {"cell": {"a": 4.599, "c": 22.555}, "sites": [["Sr", "3a", 0, 0, 0], ["Ca", "3b", 0, 0, 0.5], ["Te", "6c", 0, 0, 0.2458]], "relaxed_in": "r²SCAN+rVV10", "starting_structure": "a calculated one from the Alexandria database"}, "ground_state": {"method": "r²SCAN+rVV10", "program": "dft", "energy_above_hull_meV_per_atom": 6, "magnetic_order": "none"}, "notes_on_the_results": {"notes": ["The zone's boundary is listed only where a wave doubles the cell. The softest mode there has 60% of its kinetic energy on Te and 40% on Sr, and moves the atoms mostly perpendicular to c. Sr moves furthest.", "The spectrum has no gap wider than 6 cm⁻¹."]}, "run_times": {"this_property": ["r²SCAN+rVV10 single point, 7 runs (4 atoms, 256 k-points): 10 to 27 s each on 4 vCPUs (Intel Xeon), summing to 2.9 min.", "r²SCAN+rVV10 single point, 27 runs: from 12 s (8 atoms, 128 k-points) to 60 s (16 atoms, 64 k-points) on 16 vCPUs (Intel Xeon), summing to 13 min.", "r²SCAN DFPT permittivity and Born charges with their ground state (4 atoms, 108 k-points, further k-points of its own for the field's response): 34 s on 4 vCPUs (AMD EPYC).", "phonopy, phonon spectrum and thermal properties from given force constants (4 atoms): 2 s on 4 vCPUs (AMD EPYC).", "phonopy, phonon density of states from given force constants (4 atoms): 2 s on 4 vCPUs (AMD EPYC).", "phonopy, phonon dispersion from given force constants (4 atoms): 2 s on 4 vCPUs (AMD EPYC).", "Together these used 3.7 vCPU-hours."]}}